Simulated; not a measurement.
{"formula": "NaAc5S8", "space_group": "I-4", "property": "refractive index and optical absorption", "method": {"name": "r²SCAN+rVV10 by independent particles, moved to HSE06's gap, without excitons, local fields, phonons or spin–orbit coupling", "program": "dft", "known_error": "In our tests on 54 crystals with direct gaps over 1.2 eV, it missed the refractive index measured below the gap by 3% on average, while Abbe numbers were about a quarter too high, and absorption near the edge was often only half the measured."}, "notes": ["The onsets share the error of HSE06's gap. In our tests on 150 semiconductors to which it gave 1 to 4 eV, HSE06 missed the measured gap by 0.3 eV on average, and was up to about 1 eV too narrow in ionic ones.", "The remaining notes are on the crystal's structure and ground state.", "The gap in r²SCAN+rVV10 is typically 20 to 30% too narrow, by our tests."], "caution": "Some of these results are doubtful; see the notes after them.", "values": {"refractive_index_at_long_wavelengths": 2.44, "electronic_permittivity": 5.94, "refractive_index_at_589_nm": 2.56, "refractive_index_at_589_nm_by_polarisation": {"across c": 2.56, "along c": 2.57}, "birefringence_at_long_wavelengths": 0.015, "birefringence_at_589_nm": 0.016, "abbe_number": 15, "onset_of_direct_absorption_at_1_per_μm_eV": 3.49, "onset_above_band_gap_eV": 0.36, "onset_of_direct_absorption_at_10_per_μm_eV": 3.82, "direct_absorption_at_589_nm_per_μm": 0, "efficiency_of_an_ideal_solar_cell_0.5_μm_thick_by_direct_absorption_percent": 1.6}, "structure": {"cell": {"a": 8.986, "c": 9.005}, "sites": [["Na", "2a", 0, 0, 0], ["Ac", "2c", 0, 0.5, 0.25], ["Ac", "8g", 0.1313, 0.2514, 0.6299], ["S", "8g", 0.0734, 0.3251, 0.9532], ["S", "8g", 0.0766, 0.1787, 0.3099]], "relaxed_in": "r²SCAN+rVV10", "starting_structure": "a calculated one from the Alexandria database"}, "ground_state": {"method": "r²SCAN+rVV10", "program": "dft", "energy_above_hull_meV_per_atom": 0, "magnetic_order": "none"}, "notes_on_the_results": {"notes": ["Every transition is moved up by 0.50 eV, which makes the least direct gap 3.18 eV, as in HSE06. The band gap in HSE06 is 3.13 eV, and without phonons nothing is absorbed between the two.", "The transition across r²SCAN+rVV10's least direct gap, at Γ, is weak: its Kane energy 2|p|²/m is 0.34 eV, as a mean over polarisations (0.51 across c and 0.00 along c). That is summed over the 2 transitions within about 0.03 eV of the lowest. The first transition at that point whose mean Kane energy is 1 eV or more lies 0.36 eV higher.", "Direct absorption that is under 1 per μm, but can still matter in a thick piece, begins at the least direct gap of 3.18 eV.", "Some polarisation reaches 1 per μm at 3.43 eV, and at 3.55 eV all of them do, a spread of 0.11 eV. By axis, it is first reached at 3.43 eV across c and 3.55 eV along c.", "Up to 10 eV, the mean ε₂, smoothed by 0.1 eV, has a peak of 10 at 7.0 eV.", "Sunlight (AM1.5G) offers 1.2 mA/cm² above the band gap of 3.13 eV, of which a film 500 nm thick on a mirror, with no reflection at its front, absorbs 0.6 by direct transitions. With only the radiative loss of a perfect absorber with that gap, a film's efficiency would be 1.6%.", "Spin–orbit coupling, which is left out, narrows the least direct gap by 0.12 eV, and may move the onsets by as much."]}, "run_times": {"this_property": ["HSE06 single point with band energies (14 atoms, 3×3×3 k-mesh, bands at 4 k-points): 26 s on 32 vCPUs (Intel Xeon).", "r²SCAN+rVV10 single point with independent-particle optics, 2 runs (14 atoms, 4×4×4 k-mesh): 46 s (1 k-point for the optics, 89 empty bands) and 9.0 min (126 empty bands, k·p interpolation between the k-points) on 4 vCPUs (AMD EPYC).", "Together these used 53 vCPU-minutes."]}}